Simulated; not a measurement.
{"formula": "CaAuGa2", "space_group": "Cmcm", "property": "electric field gradients and quadrupole couplings", "method": {"name": "r²SCAN", "program": "dft", "known_error": "These runs use's own PAW data, which differ from the ground state's."}, "notes": ["The gradients are for atoms at rest. Vzz is the tensor's principal value of largest size. A coupling is the size of eQVzz/h, for the isotope's tabulated quadrupole moment Q (Stone, IAEA, INDC(NDS)-0833, 2021).", "Spin–orbit coupling is left out, which can move the gradients at and beside Au. In our tests it moved some heavy elements' by next to nothing, and Bi's in Bi₂Se₃ by over half."], "caution": "Some of these results are doubtful; see the notes after them.", "values": {"sites": {"Ca": {"Vzz_1e21_V_per_m2": 1.76, "asymmetry": 0.53, "isotope": "43Ca", "quadrupole_coupling_size_MHz": 1.74, "highest_NQR_line_MHz": 0.362}, "Au": {"Vzz_1e21_V_per_m2": -8.34, "asymmetry": 0.43, "Vzz_axis": "along a", "isotope": "197Au", "quadrupole_coupling_size_MHz": 110, "highest_NQR_line_MHz": 56.8}, "Ga": {"Vzz_1e21_V_per_m2": -2.91, "asymmetry": 0.83, "isotope": "69Ga", "quadrupole_coupling_size_MHz": 12.0, "highest_NQR_line_MHz": 6.67}}}, "structure": {"cell": {"a": 4.493, "b": 10.309, "c": 6.745}, "sites": [["Ca", "4c", 0, 0.0888, 0.25], ["Au", "4c", 0, 0.7969, 0.25], ["Ga", "8f", 0, 0.375, 0.0559]], "relaxed_in": "r²SCAN", "starting_structure": "a calculated one from the Alexandria database"}, "ground_state": {"method": "r²SCAN", "program": "dft", "energy_above_hull_meV_per_atom": 8, "magnetic_order": "none"}, "notes_on_the_results": {"notes": ["By Löwdin's projections in the DFT code, Au's d orbitals hold 9.54 electrons, and dxy + dx²−y² − (dxz + dyz)/2 − dz² is 0.00, with z along the axis of Vzz. These counts move charge from anions to cations, so they compare only between sites with like neighbours, and to about 0.03 electron. A positive imbalance makes Vzz more positive, but uneven p orbitals, which aren't counted, often outweigh it.", "The gradient at Au is less sure than the known error says. Those of linear gold(I) were 11 to 38% too small, and those of square-planar gold(III) up to 1.9 mm/s off, most of all where the measured one is near zero.", "At Ca and Ga, a coarser mesh of k-points may change the gradient by up to a quarter, or by 0.04 × 10²¹ V/m² where it is small.", "Where the asymmetry is near 1, Vzz's sign and axis say little."]}, "run_times": {"this_property": ["r²SCAN single point with electric field gradients (8 atoms, 2,592 k-points): 2.9 min on 4 vCPUs (Intel Xeon).", "r²SCAN single point with electric field gradients on a coarser k-mesh as a check (8 atoms, 1,344 k-points): 2.0 min on 4 vCPUs (Intel Xeon).", "r²SCAN single point (8 atoms, 576 k-points): 32 s on 4 vCPUs (AMD EPYC).", "Together these used 22 vCPU-minutes."]}}